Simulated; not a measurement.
{"formula": "Fe2RhCu", "space_group": "Cmmm", "property": "plasma frequency and Fermi velocity", "method": {"name": "r²SCAN", "program": "The DFT code and BoltzTraP2 26.3.1", "known_error": "In our tests on 28 metals, its plasma frequencies missed the measured ones by 13% in the median and were mostly too high, most of all in the magnets Fe and FeSn, at 1.7 and 2.6 times the measured."}, "notes": ["BoltzTraP2 interpolated the bands from 637 irreducible k-points. The sums over the Fermi surface are at 300 K, without spin–orbit coupling. The plasma frequency is Drude's, unscreened. All electrons are taken to have one mean free path λ, which isn't calculated. Correlations that make electrons heavier are left out.", "These are the figures of the magnetic order that is given, and can change much with that order.", "The remaining notes are on the crystal's structure and ground state.", "r²SCAN puts the magnetic metals Cr, Fe and Co too low in energy beside many of their compounds, so one that has been made can seem unstable, most of all where that element is among its competing phases.", "r²SCAN can give a metal moments that are too large, or that the real one lacks, and can choose the wrong order."], "caution": "The crystal's structure or ground state is in some doubt; see the notes after the results.", "structure": {"cell": {"a": 5.207, "b": 7.065, "c": 2.758}, "sites": [["Fe", "4e", 0.25, 0.25, 0], ["Rh", "2c", 0.5, 0, 0.5], ["Cu", "2d", 0, 0, 0.5]], "relaxed_in": "r²SCAN", "starting_structure": "a calculated one from the Alexandria database"}, "values": {"plasma_frequency_eV": 5.82, "rms_fermi_velocity_1e5_m_per_s": 5.4, "resistivity_times_mean_free_path_1e-16_ohm_m2": 9.31, "lowest_plasma_frequency_eV": 5.51, "highest_plasma_frequency_eV": 6.18, "resistivity_times_mean_free_path_along_best_axis_1e-16_ohm_m2": 8.21, "resistivity_times_mean_free_path_along_worst_axis_1e-16_ohm_m2": 10.1, "spin_polarisation_of_current_percent": 40}, "ground_state": {"method": "r²SCAN", "program": "dft", "energy_above_hull_meV_per_atom": 123, "magnetic_order": "ferromagnetic"}, "notes_on_the_results": {"notes": ["The plasma frequency is 6.18 eV along a, 5.73 along b and 5.51 along c, with a root mean square of 5.82.", "The resistivity times λ is 8.21 × 10⁻¹⁶ Ω m² along a, 9.90 along c and 10.1 along b, with a harmonic mean of 9.31.", "The mean plasma frequency is 4.86 eV for the majority spin and 3.20 eV for the minority spin, which add in squares. In these sums the two spins have 0.14 and 0.42 states per eV and atom, with root-mean-square velocities of 9.04 and 3.43 × 10⁵ m/s. With one relaxation time, the current's spin polarisation is 40%, in favour of the majority spin.", "The remaining notes are on the crystal's structure and ground state.", "The ground state leaves out spin–orbit coupling, which is strong on Rh, and can change or remove the moments, and with them the order and any gap."]}, "run_times": {"this_property": ["r²SCAN single point with band energies, 3 runs (4 atoms, 4,056 k-points, spin-polarised): from 21 s (bands at 250 k-points) to 29 s (bands at 320 k-points) on 16 vCPUs (Intel Xeon), summing to 73 s.", "BoltzTraP2, band interpolation and Boltzmann transport, 2 runs (4 atoms, 9 bands): 14 s (637 irreducible k-points) and 15 s (250 irreducible k-points) on 4 vCPUs (AMD EPYC).", "Together these used 21 vCPU-minutes."]}}